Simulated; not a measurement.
{"formula": "Cs2AgZn(SCN)5", "space_group": "Pmn2_1", "property": "elastic stiffness", "method": {"name": "r²SCAN, from the stresses under strains of about 1% with the atoms relaxed, at 0 K", "program": "dft", "known_error": "In our tests of r²SCAN on semiconductors and insulators without moments, the bulk modulus was typically 6% from the measured one (167 crystals), and the shear modulus 4%, mostly too high (57)."}, "notes": ["The constants are the independent ones, in Voigt's notation, with x along a and y in the plane of a and b.", "The first three moduli are a polycrystal's, as Hill's means of Reuss's and Voigt's bounds, and they give the sound speeds and the Debye temperature. The hydrostatic bulk modulus is a single crystal's, in the limit of zero pressure. The minimum conductivity is Cahill's estimate of what vibrations alone would carry in the same solid fully disordered, at high temperature, and isn't the crystal's.", "An elastically stable crystal can still have unstable vibrations.", "The remaining notes are on the crystal's structure and ground state.", "r²SCAN puts Cu's and Ag's filled d levels too high, so such a compound's gap is typically 0.6 to 1.1 eV too narrow, and can close."], "structure": {"cell": {"a": 10.896, "b": 5.961, "c": 13.302}, "sites": [["Cs", "4b", 0.2305, 0.0171, 0], ["Ag", "2a", 0, 0.4667, 0.3202], ["Zn", "2a", 0, 0.9846, 0.7366], ["C", "2a", 0, 0.0068, 0.2188], ["C", "2a", 0, 0.3475, 0.9033], ["C", "2a", 0, 0.344, 0.5723], ["C", "4b", 0.2096, 0.6366, 0.742], ["N", "2a", 0, 0.1687, 0.6131], ["N", "2a", 0, 0.1905, 0.8493], ["N", "2a", 0, 0.9846, 0.1313], ["N", "4b", 0.1473, 0.7975, 0.7403], ["S", "2a", 0, 0.0349, 0.3417], ["S", "2a", 0, 0.5478, 0.9841], ["S", "2a", 0, 0.58, 0.5123], ["S", "4b", 0.2056, 0.5869, 0.2414]], "relaxed_in": "r²SCAN", "starting_structure": "a measured one from the Crystallography Open Database"}, "values": {"bulk_modulus_GPa": 12.1, "shear_modulus_GPa": 5.7, "young_modulus_GPa": 14.7, "poisson_ratio": 0.3, "elastically_stable": true, "elastic_constants_GPa": {"C11": 24.1, "C12": 9.2, "C13": 11.1, "C22": 17.0, "C23": 6.2, "C33": 18.4, "C44": 6.7, "C55": 4.7, "C66": 6.4}, "density_g_per_cm3": 2.8, "hydrostatic_bulk_modulus_GPa": 11.7, "bulk_modulus_bounds_GPa": [11.7, 12.5], "shear_modulus_bounds_GPa": [5.6, 5.8], "universal_anisotropy_index": 0.24, "bulk_over_shear_modulus": 2.14, "young_moduli_along_x_y_z_GPa": [15.4, 13.2, 13.0], "linear_compressibilities_along_x_y_z_per_TPa": [9.99, 40.8, 34.6], "longitudinal_sound_speed_km_per_s": 2.65, "transverse_sound_speed_km_per_s": 1.42, "mean_sound_speed_km_per_s": 1.59, "debye_temperature_K": 167, "minimum_lattice_thermal_conductivity_W_per_m_K": 0.38}, "ground_state": {"method": "r²SCAN", "program": "dft", "energy_above_hull_meV_per_atom": 169, "magnetic_order": "none"}, "run_times": {"this_property": ["r²SCAN relaxation in a fixed cell for the elastic constants, 7 runs (38 atoms, 24 k-points): from 53 s (6 steps) to 81 s (7 steps) on 16 vCPUs, summing to 7.4 min."]}}